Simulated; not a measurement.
{"formula": "MgSiO3", "space_group": "R-3", "property": "surface energy and band edges", "of": {"face": "(0 0 0 1)", "termination": "Mg, with 3 O at 0.91 Å beneath it as cut"}, "method": {"name": "r²SCAN on a slab, with HSE06 for the band edges that are marked so", "program": "dft", "known_error": "In our tests on ten faces, ionisation energies were on average 0.4 eV off in HSE06 and 0.8 in r²SCAN, and up to 1.1 and 1.7 too low (MgO), and seven faces' affinities 0.3 and 0.4 eV off on average, and up to 0.9 and 1.2; the surface energy is untested."}, "notes": ["The cut breaks 31.0 Mg–O (2.17 Å) bonds per nm², for the two new faces together.", "The slab is bare and stoichiometric. A learned potential (PET-OMat) chose its cut and starting positions, from which r²SCAN relaxed it, with its middle held. A reconstruction may have been missed.", "The remaining notes are on the crystal's structure and ground state.", "The gap in r²SCAN is typically 20 to 30% too narrow, by our tests."], "caution": "Some of these results are doubtful; see the notes after them.", "structure": {"cell": {"a": 4.731, "c": 13.562}, "sites": [["Mg", "6c", 0, 0, 0.1404], ["Si", "6c", 0, 0, 0.3422], ["O", "18f", 0.0113, 0.3807, 0.9264]], "relaxed_in": "r²SCAN", "starting_structure": "a calculated one from the Materials Project", "slab": {"atoms": 50, "thickness_A": 22.6, "surface_cell": {"a": 4.73, "b": 4.73, "gamma": 120.0}}}, "values": {"surface_energy_J_per_m2": 1.22, "ionisation_energy_eV": 5.24, "electron_affinity_eV": -1.86, "ionisation_energy_hse06_eV": 5.99, "electron_affinity_hse06_eV": -2.15, "tensile_surface_stress_averaged_over_directions_N_per_m": -2.0, "outer_atoms_move_out_from_slab_middle_A": {"Mg": -0.45}}, "ground_state": {"method": "r²SCAN", "program": "dft", "energy_above_hull_meV_per_atom": 109, "magnetic_order": "none"}, "notes_on_the_results": {"notes": ["The slab's lowest empty level lies 2.5 eV below the crystal's conduction band. It isn't counted as a state of the face, since it is bound by under 0.7 eV, if at all, and so probably spreads into the vacuum.", "The gap is wider than any in our tests, so the band edges may be off by more than in those.", "The remaining notes are on the crystal's structure and ground state.", "The crystal lies 109 meV per atom above another structure of this formula, a measured one (COD 1548551) in space group P2_1/c."]}, "run_times": {"this_property": ["The learned potential PET-OMat, first guess at the structure, which DFT may not use (10 atoms): 8 s on 4 vCPUs (AMD EPYC).", "The learned potential PET-OMat, screening and relaxations of candidate slabs, 3 runs (at most 128 atoms): from 47 s (1 face) to 8.6 min (13 faces) on 16 vCPUs, summing to 10 min.", "r²SCAN relaxation in a fixed cell, 6 runs (16 k-points, cell with vacuum): from 8 s (30 atoms, 4 steps) to 26 s (50 atoms, 8 steps) on 16 vCPUs (AMD EPYC), summing to 89 s.", "r²SCAN single point, 5 runs (cell with vacuum): from 8 s (30 atoms, 20 k-points) to 17 s (50 atoms, 20 k-points) on 16 vCPUs (AMD EPYC), summing to 60 s.", "r²SCAN single point, 7 runs: from 6 s (10 atoms, 140 k-points) to 17 s (30 atoms, 25 k-points, cell with vacuum) on 4 vCPUs (AMD EPYC), summing to 71 s.", "r²SCAN single point with band energies, 3 runs (50 atoms, cell with vacuum): from 11 s (25 k-points, bands at 14 k-points) to 32 s (20 k-points, bands at 38 k-points) on 16 vCPUs (AMD EPYC), summing to 73 s.", "r²SCAN single point with band energies, 2 runs (10 atoms, bands at 1 k-point): 4 s (4×4×4 k-mesh) and 4 s (98 k-points) on 4 vCPUs (AMD EPYC).", "HSE06 single point with band energies (10 atoms, 4×4×4 k-mesh, bands at 1 k-point): 7 s on 16 vCPUs (AMD EPYC).", "HSE06 single point, 3 runs (30 atoms, 9 k-points, cell with vacuum): 20 to 23 s each on 16 vCPUs (AMD EPYC), summing to 65 s.", "Together these used 4.1 vCPU-hours.", "These runs were for 3 cuts of its faces together."]}}